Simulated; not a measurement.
{"subject": "Segregation of Cl in place of Si to the coincidence interface of B20 CoSi(001) with Ru(0001)", "series": ["Guests in place of Si at the coincidence interface of B20 CoSi(001) with Ru(0001), in which the guest changes", "Cl in place of Si at the interfaces of CoSi (B20), in which the other material or the faces that meet changes"], "method": "Plane-wave PAW r²SCAN, at a cutoff of 510 eV, with no spin–orbit coupling, zero-point energy or entropy. The periodic cell has 180 sites and one guest for every 0.96 nm² of the interface, 9.8 Å from its images. Its size is fixed, and its second interface, whose atoms are held, is 13.6 Å away across the CoSi. The learned potential PET-MAD proposed forms at the interface from 71 starts. r²SCAN relaxed 8 of those forms, mostly the likeliest to be lowest. The perfect crystal, in a cell of 128 sites, was searched likewise. Throughout, the perfect crystal included, the guest replaces one Si atom. It may prefer another sort of site, which isn't compared here. A guest beside a vacancy wasn't tried, and a large one may lie lower there. Nor was it tried on the sites of the Ru or inside that, where it may lie lower. Relaxations ran to 0.015 eV/Å, looser than the program's default, on 4 k-points with a Gaussian smearing of 0.25 eV. Each energy is a single point on 26 k-points, at a smearing of 0.15 eV, with a search for lower electronic states, extrapolated to no smearing. In those the program solves a few k-points and interpolates to the rest, which isn't its default, and the search's trials take a coarser mesh. The other cells' meshes are about as dense. The other methods are such single points on r²SCAN's lowest structures, scaled to their own volume of CoSi: PBEsol (390 eV, lengths × 1.0007) and RPBE (390 eV, lengths × 1.0174). Neighbours are an element's atoms up to 1.25 times as far as its nearest. A segregation energy is a form's energy less that of the guest's lowest form in the perfect crystal, so a negative one means that the interface binds it. Whether the guest would dissolve or precipitate isn't tested.", "known_errors": "In our tests on 6 cases at interfaces, twice the area moved the lowest segregation energy by 0.04 eV on average (8% of the mean size, and at most 0.11 eV), and the change in the work of separation by 0.07 eV on average (8% of the mean size, and at most 0.18 eV). Harder searches on other potentials found a form over 0.05 eV lower, in the bulk or at the interface, in none of 20 random cases, and on the faces in 4 of 20. None of those tests had a compound wire or SiO2. ", "lab_check": "Too few measurements could be compared to pass or fail our segregation energies at interfaces. Against the only one, a loosely measured enthalpy at Al's interface with Al₂O₃, r²SCAN bound the guest too weakly, by 57% of the measured size.", "clean_interface": {"method": "r²SCAN", "surface_cells_of_wire_and_partner": [5, 15], "angle_between_their_shortest_lattice_vectors_deg": 11.6, "wire_strain_percent": 0, "partner_principal_strains_percent": [2.5, -1.4], "wire_thickness_A": 13.6, "partner_thickness_A": 8.5, "wire_atoms_in_a_full_layer": 20, "wire_atoms_added_at_the_interface": 0, "wires_outer_layers": [{"atoms": 20, "spacing_from_the_partners_first_layer_A": 2.33}], "pairs_across_the_interface": {"Co-Ru": {"shortest_A": 2.32, "within_3.26_A": {"pairs_per_nm2": 27.1, "mean_A": 2.82}}, "Si-Ru": {"shortest_A": 2.28, "within_3.08_A": {"pairs_per_nm2": 25.0, "mean_A": 2.67}}}, "work_of_separation_J_m2": 3.57, "work_of_parting_one_layer_within_the_wire_J_m2": 3.4, "doubts": ["Some of these results are doubtful; see the notes after them."], "found_by": "learned potentials' searches over translations and the number of the wire's formula units, with the lowest forms relaxed in r²SCAN. The orientation and termination were chosen, and the interface was kept sharp.", "notes_on_the_results": {"doubts": ["It has an electronic state 0.23 eV a cell below the one in which it was relaxed."]}}, "doubts": ["Some of these results are doubtful; see the notes after them."], "in_the_perfect_crystal": [{"form": "in place of Si", "r²SCAN": {"site_without_the_guest": {"neighbours": "7 Co at a mean 2.35 Å and 6 Si at a mean 2.71 Å", "Voronoi_volume_A3": 10.6}, "guest_to_neighbours_A": {"Co": [2.16, 2.16, 2.16, 2.56, 2.56, 2.56, 2.68], "Si": [2.73, 2.73, 2.73, 2.9, 2.9, 2.9]}, "guest_Voronoi_volume_A3": 11.2, "largest_move_of_the_host_A": 0.11, "guest_Bader_charge_e": -0.56}}], "at_the_interface": [{"form": "in place of Si, 1.5 Å from the plane", "such_places_per_nm2": 1.04, "r²SCAN": {"site_without_the_guest": {"neighbours": "6 Co at a mean 2.38 Å, 3 Ru at a mean 2.97 Å and 5 Si at a mean 2.81 Å", "Voronoi_volume_A3": 11.7}, "guest_off_that_site_A": 0.58, "guest_to_neighbours_A": {"Co": [2.11, 2.2, 2.56], "Ru": [2.36, 2.77, 2.92], "Si": [2.73, 2.98, 3.07, 3.24, 3.26]}, "guest_Voronoi_volume_A3": 13.1, "largest_move_of_the_host_A": 0.2, "guest_Bader_charge_e": -0.55, "segregation_energy_eV": -1.71}}, {"form": "in place of Si, 1.0 Å from the plane (the roomiest site)", "such_places_per_nm2": 1.04, "r²SCAN": {"site_without_the_guest": {"neighbours": "6 Co at a mean 2.44 Å, 5 Si at a mean 2.83 Å and 4 Ru at a mean 3.04 Å", "Voronoi_volume_A3": 12.2}, "guest_off_that_site_A": 0.61, "guest_to_neighbours_A": {"Co": [2.15, 2.18, 2.64], "Ru": [2.4, 2.72, 2.86], "Si": [2.86, 2.92, 2.97, 3.33, 3.4, 3.47]}, "guest_Voronoi_volume_A3": 13.5, "largest_move_of_the_host_A": 0.25, "guest_Bader_charge_e": -0.55, "segregation_energy_eV": -1.69}}, {"form": "in place of Si, 1.6 Å from the plane", "such_places_per_nm2": 1.04, "r²SCAN": {"site_without_the_guest": {"neighbours": "6 Co at a mean 2.36 Å, 5 Si at a mean 2.72 Å and 1 Ru at a mean 2.66 Å", "Voronoi_volume_A3": 11.3}, "guest_off_that_site_A": 0.51, "guest_to_neighbours_A": {"Co": [2.1, 2.27, 2.44, 2.52], "Ru": [2.33], "Si": [2.67, 2.89, 3.06, 3.06, 3.12]}, "guest_Voronoi_volume_A3": 12.5, "largest_move_of_the_host_A": 0.24, "guest_Bader_charge_e": -0.58, "segregation_energy_eV": -1.6}}, {"form": "in place of Si, 1.2 Å from the plane", "such_places_per_nm2": 1.04, "r²SCAN": {"site_without_the_guest": {"neighbours": "6 Co at a mean 2.34 Å, 1 Ru at a mean 2.54 Å and 5 Si at a mean 2.71 Å", "Voronoi_volume_A3": 11.0}, "guest_off_that_site_A": 0.6, "guest_to_neighbours_A": {"Co": [2.15, 2.22, 2.45, 2.62], "Ru": [2.31], "Si": [2.61, 2.95, 2.98, 3.17, 3.18]}, "guest_Voronoi_volume_A3": 12.9, "largest_move_of_the_host_A": 0.34, "guest_Bader_charge_e": -0.57, "segregation_energy_eV": -1.59}}, {"form": "in place of Si, 1.0 Å from the plane", "such_places_per_nm2": 1.04, "r²SCAN": {"site_without_the_guest": {"neighbours": "5 Co at a mean 2.35 Å, 3 Ru at a mean 2.64 Å and 3 Si at a mean 2.70 Å", "Voronoi_volume_A3": 11.5}, "guest_off_that_site_A": 0.44, "guest_to_neighbours_A": {"Co": [2.13, 2.19, 2.35], "Ru": [2.3, 2.46, 2.63], "Si": [2.9, 3.05, 3.06, 3.39, 3.56]}, "guest_Voronoi_volume_A3": 12.2, "largest_move_of_the_host_A": 0.19, "guest_Bader_charge_e": -0.6, "segregation_energy_eV": -1.31}}, {"form": "in place of Si, 1.0 Å from the plane", "such_places_per_nm2": 1.04, "r²SCAN": {"site_without_the_guest": {"neighbours": "5 Co at a mean 2.34 Å, 2 Ru at a mean 2.50 Å and 3 Si at a mean 2.57 Å", "Voronoi_volume_A3": 10.9}, "guest_off_that_site_A": 0.58, "guest_to_neighbours_A": {"Co": [2.14, 2.15, 2.25, 2.4], "Ru": [2.22], "Si": [2.76, 2.77, 2.93]}, "guest_Voronoi_volume_A3": 11.9, "largest_move_of_the_host_A": 0.3, "guest_Bader_charge_e": -0.6, "segregation_energy_eV": -1.15}}, {"form": "in place of Si, 3.1 Å from the plane (the tightest site)", "such_places_per_nm2": 1.04, "r²SCAN": {"site_without_the_guest": {"neighbours": "7 Co at a mean 2.33 Å and 6 Si at a mean 2.72 Å", "Voronoi_volume_A3": 10.4}, "guest_off_that_site_A": 0.31, "guest_to_neighbours_A": {"Co": [2.1, 2.11, 2.24, 2.28], "Si": [2.8, 2.85, 2.85, 2.85, 3.0, 3.07, 3.41]}, "guest_Voronoi_volume_A3": 11.5, "largest_move_of_the_host_A": 0.83, "guest_Bader_charge_e": -0.58, "segregation_energy_eV": -0.34}}], "lowest_form": {"segregation_energy_eV": {"r²SCAN": -1.71, "PBEsol": -1.3, "RPBE": -1.35}, "agreement": "The methods agree on the sign. In r²SCAN, PBEsol and RPBE the interface binds the guest. They span 0.41 eV, or 24% of the largest."}, "cohesion": {"method": "The cell is parted between its two materials by 13 Å of vacuum, with a dipole correction, and relaxed. The change in the work of separation is the guest's energy on the faces less that in its lowest form at the interface (Rice and Wang's measure), so a positive one strengthens it and a negative one embrittles it. This is ideal brittle parting, with no plasticity, and it matters only as far as the guest gathers there. r²SCAN relaxed 3 of the potential's forms on the faces. The two materials stay joined at the cell's second interface.", "lab_check": "This sort missed its lab check, of the sign of a guest's effect on adhesion. With the guest in the lowest form that counted on either face, r²SCAN (in some cases r²SCAN+rVV10) had the right sign in 12 of 13 cases where it lowers a measured adhesion, and in 6 of 11 where it raises one (3 of 11 before we found values on oxides' faces unsound, and stopped counting them). With the guest kept on the wire's face those were 9 of 13 and 9 of 11. Most of the measurements are loose, and a bare face can be far more reactive than a real one.", "doubts": ["Some of these results are doubtful; see the notes after them."], "with_the_guest_on_the_face_of_the_wire": {"form": "1.1 Å beyond the outermost plane of the face of CoSi, with one Si site left empty 1.5 Å away", "r²SCAN": {"site_without_the_guest": {"neighbours": "5 Co at a mean 2.35 Å and 3 Si at a mean 2.64 Å"}, "guest_off_that_site_A": 1.53, "guest_to_neighbours_A": {"Co": [2.29, 2.36, 2.56]}, "largest_move_of_the_host_A": 0.09, "guest_Bader_charge_e": -0.57, "change_in_work_function_eV": 0.1, "segregation_energy_eV": -5.33}, "change_in_work_of_separation_eV_per_guest": {"r²SCAN": -3.62, "PBEsol": -3.16, "RPBE": -3.42}, "at_this_coverage": {"r²SCAN": {"J_m2": -0.6, "percent_of_the_clean_work": -16.9}}, "agreement": "The methods agree on the sign. In r²SCAN, PBEsol and RPBE it lowers the work of this parting, which isn't the easiest. They span 0.46 eV, or 13% of the largest."}, "with_the_guest_on_the_face_of_the_other_material": {"form": "1.9 Å beyond the outermost plane of the face of Ru, with one Si site left empty on the other face", "r²SCAN": {"site_without_the_guest": {"neighbours": "6 Co at a mean 2.38 Å and 5 Si at a mean 2.76 Å"}, "guest_to_neighbours_A": {"Ru": [2.47, 2.48, 2.49]}, "largest_move_of_the_host_A": 0.22, "guest_Bader_charge_e": -0.49, "change_in_work_function_eV": -0.01, "segregation_energy_eV": -5.34}, "change_in_work_of_separation_eV_per_guest": {"r²SCAN": -3.63, "PBEsol": -2.87, "RPBE": -3.28}, "at_this_coverage": {"r²SCAN": {"J_m2": -0.61, "percent_of_the_clean_work": -17.0}}, "agreement": "The methods agree on the sign. In r²SCAN, PBEsol and RPBE it lowers the work of separation of the interface. They span 0.76 eV, or 21% of the largest."}, "notes_on_the_results": {"doubts": ["In r²SCAN and RPBE, on the faces, the cell without the guest is magnetic, which may be an artefact.", "The clean CoSi parts more easily within itself, so this isn't where the joint would break, and its own atoms may also gain by staying on the other face."]}}, "structure": {"about": "The lowest form at the interface, relaxed in r²SCAN, in Å, from the guest outwards. The interface is normal to z.", "cell": [[8.764, 4.382, 0.0], [-4.382, 8.764, 0.0], [-0.445, -0.532, 22.014]], "atoms": "Cl 0.00 0.00 0.00; Co -2.11 -0.03 0.05; Co -0.59 1.99 -0.71; Ru 0.66 1.02 2.02; Co 2.54 -0.31 0.04; Co -0.48 -2.53 -0.80; Si 1.68 2.15 0.15; Ru -1.45 -0.71 2.25; Ru 1.19 -1.56 2.16; Si -1.93 0.75 -2.14; Co 1.63 -1.51 -2.09; Si 1.75 -2.52 0.07; Co 0.33 0.77 -3.02; Si 2.43 0.67 -2.03; Si -0.51 -1.46 -2.88; Ru -1.91 1.94 2.05; Si -2.59 -2.35 0.06; Si -3.00 2.03 0.04; Co -2.77 -1.43 -2.04; Co 1.59 2.92 -2.02; Ru -0.86 -3.30 1.98; Ru 3.30 0.24 2.17; Si -0.55 2.89 -2.87; Ru 0.04 3.73 1.95; Si -4.18 -0.13 -0.72; Si 0.35 4.27 -0.61; Co 3.82 1.97 -0.68; Ru -0.91 0.81 4.23; Co -1.78 4.07 -0.01; Ru -4.06 0.19 1.89; Ru 2.75 2.83 2.17; Ru 1.70 -0.05 4.19; Si 0.35 -4.55 -0.38; Co -2.83 2.95 -2.08; Co 3.84 -2.41 -0.83; Co -1.87 -0.16 -4.25; Si -1.91 -3.66 -2.13; Ru -0.33 -1.86 4.26; Si 4.69 -0.15 -0.41; Co 0.35 -3.62 -3.03; Ru -3.55 -2.42 2.15; Co -1.83 -4.56 -0.03; Si 2.46 -3.70 -2.12; Co 2.53 -0.15 -4.24; Ru 3.85 -2.42 1.94; Co 2.53 4.26 0.08; Ru 1.76 -4.15 2.14; Ru 1.09 2.56 4.17; Si 3.83 -1.47 -2.91; Si 1.65 2.08 -4.28; Co -4.08 0.76 -2.98; Si 0.28 -0.11 -5.11; Si 1.66 -2.30 -4.30; Ru -3.02 -0.93 4.18; Ru 2.28 -2.69 4.16; Si -2.75 2.08 -4.30; Co -5.05 2.04 -0.85; Si -2.73 -2.29 -4.28; Si 3.82 2.88 -2.86; Co -0.60 2.04 -5.16; Ru -1.51 3.43 4.16; Co 4.71 0.78 -2.96; Ru -3.58 1.67 4.10; Co -0.60 -2.34 -5.16; Ru -4.69 2.87 1.88; Co 0.33 5.14 -2.98; Ru 3.74 1.68 4.31; Ru -2.38 -3.56 4.17; Si 2.43 5.09 -2.11; Ru 4.31 -0.97 4.17; Ru 0.19 -4.47 4.13; Ru -2.91 -5.05 2.09; Ru 2.10 5.44 2.19; Co -1.86 4.20 -4.25; Si 5.96 -2.30 0.11; Co 5.94 -1.40 -2.07; Si -4.94 2.93 -2.92; Ru 0.64 1.11 6.33; Co 2.51 4.21 -4.23; Co -1.87 -4.53 -4.26; Ru -1.47 -0.68 6.32; Si -4.12 -0.11 -5.10; Ru 1.24 -1.55 6.30; Ru 0.49 5.16 4.12; Si 0.27 4.27 -5.11; Co 3.79 2.04 -5.15; Co 1.61 -1.43 -6.43; Si -1.92 0.72 -6.48; Si 0.28 -4.49 -5.12; Co 3.79 -2.35 -5.17; Ru -2.05 1.98 6.26; Si 4.66 -0.10 -5.10; Si 2.48 0.71 -6.47; Ru -5.57 -0.08 4.24; Ru 3.23 0.16 6.27; Co -2.79 -1.42 -6.42; Ru -0.84 -3.34 6.32; Co 1.60 2.96 -6.42; Ru 0.03 3.70 6.32; Co 0.34 0.77 -7.33; Ru 2.61 2.85 6.31; Si -0.54 -1.46 -7.27; Co -4.99 2.04 -5.16; Ru -4.05 0.20 6.32; Ru -3.40 -2.41 6.33; Co -2.78 2.96 -6.44; Ru -1.82 -6.18 4.16; Si -1.91 -3.66 -6.49; Ru 1.78 -4.17 6.24; Ru 3.81 -2.46 6.26; Si 6.02 -2.29 -4.29; Si 2.48 -3.67 -6.49; Si -0.54 2.91 -7.30; Co 0.34 -3.61 -7.34; Ru -4.63 2.80 6.25; Si 3.85 -1.48 -7.30; Ru -1.00 0.83 8.31; Co -4.05 0.79 -7.34; Ru -2.90 -5.00 6.25; Ru 2.07 5.46 6.22; Ru -0.31 -1.75 8.39; Ru 1.67 -0.06 8.42; Si 2.46 5.11 -6.47; Si 3.84 2.92 -7.27; Co 4.72 0.77 -7.34; Co -1.84 -0.14 -8.59; Co 5.98 -1.42 -6.44; Co 0.34 5.16 -7.35; Co 2.56 -0.16 -8.61; Si 1.67 2.09 -8.65; Ru 1.11 2.56 8.61; Ru -2.99 -0.93 8.54; Si 1.68 -2.31 -8.70; Ru 2.22 -2.72 8.49; Ru -1.57 3.45 8.38; Ru 3.77 1.63 8.29; Si -4.92 2.92 -7.31; Ru -3.60 1.69 8.42; Si -2.74 -2.27 -8.66; Si -2.72 2.09 -8.72; Ru 4.34 -0.93 8.30; Si 0.31 -0.11 -9.44; Ru 0.30 -4.55 8.30; Ru -2.46 -3.58 8.62; Co -0.60 -2.31 -9.46; Co -0.58 2.02 -9.54; Co -1.84 4.23 -8.62; Ru 0.59 5.24 8.29; Co 2.55 4.24 -8.59; Co -1.85 -4.54 -8.63; Ru -5.69 -0.05 8.35; Si -4.10 -0.06 -9.45; Si 0.28 4.27 -9.46; Co -0.01 0.20 10.43; Co 3.80 2.07 -9.50; Si 0.31 -4.46 -9.50; Ru -1.91 -6.20 8.29; Co 3.81 -2.35 -9.56; Si 4.69 -0.10 -9.49; Si -0.86 2.37 10.36; Si -1.12 -1.88 10.51; Si 6.04 -2.30 -8.72; Co -4.97 2.08 -9.55; Co 1.69 -1.38 -10.80; Si 3.44 -1.90 10.35; Si -2.28 0.29 10.85; Co -0.19 -3.94 10.43; Si 3.35 2.56 10.37; Co -2.79 -1.34 -10.76; Co 1.67 3.02 -10.72; Si 2.56 0.76 -10.94; Co 4.30 0.32 10.42; Co -0.12 4.58 10.40; Co -4.43 0.29 10.45; Co -2.70 3.06 -10.85; Si -1.89 -3.62 -10.90; Si 2.05 -4.11 10.81; Si -5.23 2.50 10.33; Si 2.07 4.64 10.88; Co 6.04 -1.39 -10.89"}, "notes_on_the_results": {"doubts": ["r²SCAN gives CoSi moments here that are probably that functional's error, and which have moved its values at such interfaces by up to about 30%. So the other methods are the better guide.", "In r²SCAN, at the interface, the final single point has forces of up to 0.38 eV/Å, so the form may lie somewhat lower.", "In r²SCAN, at the interface, the cell without the guest is magnetic, which may be an artefact."]}, "run_times": ["relaxations with the learned potential PET-MAD, which propose the guest's sites, 3 runs (128 to 180 atoms): 52 to 409 s each on 16 vCPUs (AMD EPYC, Intel Xeon).", "r²SCAN relaxation, 13 runs (128 to 180 atoms): 131 to 1,888 s each on 8 vCPUs (AMD EPYC, Intel Xeon).", "r²SCAN single point, with a search for lower electronic states, in the DFT code, 3 runs (128 to 180 atoms): 32 to 241 s each on one H200.", "r²SCAN single point, with a search for lower electronic states, in the DFT code (128 atoms): 1,159 s on 16 vCPUs (AMD EPYC).", "PBEsol stresses of the perfect crystal, for its lattice, in the DFT code (8 atoms): 11 s on 16 vCPUs (AMD EPYC).", "PBEsol single point, with a search for lower electronic states, in the DFT code, 2 runs (128 atoms): 201 to 222 s each on 16 vCPUs (AMD EPYC, Intel Xeon).", "RPBE stresses of the perfect crystal, for its lattice, in the DFT code (8 atoms): 11 s on 16 vCPUs (AMD EPYC).", "RPBE single point, with a search for lower electronic states, in the DFT code, 2 runs (128 atoms): 203 to 271 s each on 16 vCPUs (AMD EPYC).", "r²SCAN single point, with a search for lower electronic states, in the DFT code, in which at least one calculation stopped for want of memory (180 atoms): 9,975 s on 16 vCPUs (AMD EPYC).", "r²SCAN single point, with a search for lower electronic states, in the DFT code, 7 runs (180 atoms): 1,855 to 3,712 s each on 32 vCPUs (AMD EPYC 9755).", "PBEsol single point, with a search for lower electronic states, in the DFT code, 3 runs (180 atoms): 24 to 38 s each on one H100.", "PBEsol single point, with a search for lower electronic states, in the DFT code, 2 runs (180 atoms): 18 to 30 s each on one H200.", "RPBE single point, with a search for lower electronic states, in the DFT code, 3 runs (180 atoms): 34 to 155 s each on one H100.", "RPBE single point, with a search for lower electronic states, in the DFT code, 2 runs (180 atoms): 23 to 43 s each on one H200.", "r²SCAN relaxation (180 atoms): 33 s on one H200.", "r²SCAN relaxation, 4 runs (180 atoms): 37 to 76 s each on one H100.", "r²SCAN single point, with a search for lower electronic states, in the DFT code, 2 runs (180 atoms): 83 to 86 s each on one H100."]}